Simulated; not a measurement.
{"formula": "YTaPt6", "space_group": "P4/mmm", "property": "plasma frequency and Fermi velocity", "method": {"name": "r²SCAN", "program": "The DFT code and BoltzTraP2 26.3.1", "known_error": "In our tests on 28 metals, its plasma frequencies missed the measured ones by 13% in the median and were mostly too high, most of all in the magnets Fe and FeSn, at 1.7 and 2.6 times the measured."}, "notes": ["BoltzTraP2 interpolated the bands from 369 irreducible k-points. The sums over the Fermi surface are at 300 K, without spin–orbit coupling. The plasma frequency is Drude's, unscreened. All electrons are taken to have one mean free path λ, which isn't calculated. Correlations that make electrons heavier are left out."], "structure": {"cell": {"a": 4.031, "c": 8.078}, "sites": [["Y", "1a", 0, 0, 0], ["Ta", "1b", 0, 0, 0.5], ["Pt", "1c", 0.5, 0.5, 0], ["Pt", "1d", 0.5, 0.5, 0.5], ["Pt", "4i", 0, 0.5, 0.2656]], "relaxed_in": "r²SCAN", "starting_structure": "a calculated one from the Alexandria database"}, "values": {"plasma_frequency_eV": 1.92, "rms_fermi_velocity_1e5_m_per_s": 4.35, "resistivity_times_mean_free_path_1e-16_ohm_m2": 70.7, "lowest_plasma_frequency_eV": 1.89, "highest_plasma_frequency_eV": 1.93, "resistivity_times_mean_free_path_along_best_axis_1e-16_ohm_m2": 68.4, "resistivity_times_mean_free_path_along_worst_axis_1e-16_ohm_m2": 75.7}, "ground_state": {"method": "r²SCAN", "program": "dft", "energy_above_hull_meV_per_atom": 6, "magnetic_order": "none"}, "notes_on_the_results": {"notes": ["The plasma frequency is 1.93 eV in the ab plane and 1.89 along c, with a root mean square of 1.92. On their own k-mesh, these sums have 0.12 states per eV and atom at the Fermi level.", "The resistivity times λ is 68.4 × 10⁻¹⁶ Ω m² in the ab plane and 75.7 along c, with a harmonic mean of 70.7."]}, "run_times": {"this_property": ["r²SCAN single point with band energies, 2 runs (8 atoms, 384 k-points): 15 s (bands at 65 k-points) and 19 s (bands at 160 k-points) on 4 vCPUs (AMD EPYC).", "r²SCAN single point with band energies, 3 runs (8 atoms, 384 k-points): from 11 s (bands at 369 k-points) to 13 s (bands at 320 k-points) on 16 vCPUs (AMD EPYC), summing to 36 s.", "BoltzTraP2, band interpolation and Boltzmann transport, 3 runs (8 atoms, 3 bands): from 5 s (65 irreducible k-points) to 10 s (369 irreducible k-points) on 4 vCPUs (Intel Xeon), summing to 23 s.", "Together these used 13 vCPU-minutes."]}}